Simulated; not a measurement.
{"formula": "LaTiSe3", "space_group": "Pnma", "property": "magnetic ordering temperature, exchange couplings and magnons", "method": {"name": "r²SCAN fit to collinear orders' energies, with a classical Monte Carlo", "program": "The DFT code and UppASD 6.0.2", "known_error": "On insulators in our tests, it came within a quarter of the measured ordering temperature for 8 of 17, and was mostly too high."}, "notes": ["The couplings are from the energies of collinear orders, with the relaxed crystal held. 12 runs were made, in cells of up to 40 atoms. The k-meshes have 24 to 48 points.", "The magnons are from linear spin-wave theory without anisotropy.", "The Curie–Weiss temperature is much rougher than an ordering temperature, and can have the wrong sign where couplings compete.", "A coupling's neighbours are the number of such pairs that an atom of its first site has, on average.", "The model lacks the coupling between spins two steps apart along a row of neighbours that repeats every 4.11 Å. Where other fits of ours had such a coupling, it made 23 of 149 otherwise stable orders unstable, so a spiral isn't ruled out for the crystal.", "With the same couplings, quantum spins S would have mean-field and Curie–Weiss temperatures (S + 1)/S times as large as these classical ones.", "The remaining notes are on the crystal's structure and ground state.", "r²SCAN can choose the wrong magnetic order, or give one to a crystal that really has none."], "caution": "The crystal's structure or ground state is in some doubt; see the notes after the results.", "values": {"neel_temperature_K": 48, "mean_field_temperature_K": 85, "curie_weiss_temperature_K": -63, "model_keeps_the_order": true, "magnon_bandwidth_meV": 50, "fastest_magnon_speed_km_per_s": 22, "slowest_magnon_speed_km_per_s": 7.2, "mean_spins_with_what_they_induce_μB": {"Ti": 1.0}, "chief_couplings": [{"pair": "Ti–Ti", "distance_Å": 3.64, "neighbours": 2, "spins": "opposed", "J_meV": -6.78}, {"pair": "Ti–Ti", "distance_Å": 4.11, "neighbours": 2, "spins": "parallel", "J_meV": 1.32}, {"pair": "Ti–Ti", "distance_Å": 6.2, "neighbours": 2, "spins": "opposed", "J_meV": -2.59}, {"pair": "Ti–Ti", "distance_Å": 6.89, "neighbours": 2, "spins": "opposed", "J_meV": -0.2}, {"pair": "Ti–Ti", "distance_Å": 7.34, "neighbours": 4, "spins": "parallel", "J_meV": 0.05}]}, "structure": {"cell": {"a": 8.338, "b": 4.108, "c": 13.762}, "sites": [["La", "4c", 0.0841, 0.25, 0.1687], ["Ti", "4c", 0.3406, 0.25, 0.9495], ["Se", "4c", 0.1959, 0.25, 0.7858], ["Se", "4c", 0.3374, 0.25, 0.5097], ["Se", "4c", 0.4812, 0.25, 0.1116]], "relaxed_in": "r²SCAN", "starting_structure": "a calculated one from the Alexandria database"}, "ground_state": {"method": "r²SCAN", "program": "dft", "energy_above_hull_meV_per_atom": 16, "magnetic_order": "antiferromagnetic"}, "notes_on_the_results": {"notes": ["They are fitted to E = −Σ J e·e over pairs of unit vectors, so a positive J favours parallel spins. There are 5 couplings, out to 7.3 Å, which take in those of longer bonds. The fit has no separate term for one bond within that reach, at 6.85 Å, so its coupling is either missing or taken in by others. The fit misses the energies by 0.11 meV per spin, where those energies span 19 meV per spin.", "All of one atom's couplings add up to: Ti +22.0 meV. In such a sum each counts as positive where it favours this order. In the model, parallel spins lie 19 meV per spin above this order, with the structure held.", "In the model this order is stable against every small turn, so no spiral, canting or other order lies lower.", "The remaining notes are on the crystal's structure and ground state.", "Without a U, the gap in r²SCAN of a compound with moments on an open d shell can be several times too narrow."]}, "run_times": {"this_property": ["r²SCAN single point, 12 runs (spin-polarised): from 13 s (20 atoms, 48 k-points) to 59 s (40 atoms, 24 k-points) on 16 vCPUs, summing to 7.2 min.", "UppASD, classical Heisenberg Monte Carlo temperature scan with the model's ground state and spin waves (4 spins and 24 couplings per cell, supercells of some thousands of spins): 23 s on 16 vCPUs (Intel Xeon).", "Together these used 2.0 vCPU-hours."]}}